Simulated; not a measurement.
{"formula": "C16H16O4S", "space_group": "P-1", "property": "Bader charges", "method": {"name": "r²SCAN+rVV10, with Bader's analysis of the density", "program": "our DFT code", "known_error": "In our tests on over 100 crystals, our DFT code's and VASP's mean charges of an element differed by 0.01 e in the median, and by about 0.3 e at most, in perchlorates, where our DFT code's match a calculation with all the electrons."}, "notes": ["Sites are numbered by element in the order of the structure's list, and are given only where an element's atoms differ by 0.05 e or more.", "A Bader charge is not an oxidation state: in a salt it's usually smaller, and in an alloy it also counts how the atoms share the space.", "Our own script averages the atoms' charges, and gives any maximum of the density on a bond between two like atoms of a non-metal or metalloid to those atoms.", "The remaining notes are on the crystal's structure and ground state.", "In a crystal of molecules, the gap in r²SCAN+rVV10 was typically 35 to 45% narrower than by G₀W₀ in our tests."], "structure": {"cell": {"a": 7.185, "b": 7.435, "c": 14.144, "alpha": 96.5, "beta": 90.2, "gamma": 116.25}, "sites": [["C", "2i", 0.0221, 0.0632, 0.1809], ["C", "2i", 0.0222, 0.844, 0.892], ["C", "2i", 0.0435, 0.3719, 0.8099], ["C", "2i", 0.0911, 0.2478, 0.7291], ["C", "2i", 0.1402, 0.3185, 0.0727], ["C", "2i", 0.1445, 0.0913, 0.7671], ["C", "2i", 0.2292, 0.1333, 0.2129], ["C", "2i", 0.2348, 0.9122, 0.9354], ["C", "2i", 0.2517, 0.6221, 0.392], ["C", "2i", 0.2938, 0.6004, 0.485], ["C", "2i", 0.3443, 0.3873, 0.1068], ["C", "2i", 0.3893, 0.2917, 0.1761], ["C", "2i", 0.3533, 0.1447, 0.5183], ["C", "2i", 0.3988, 0.1219, 0.6105], ["C", "2i", 0.4053, 0.7625, 0.3434], ["C", "2i", 0.4903, 0.7162, 0.5296], ["H", "2i", 0.0383, 0.8246, 0.3248], ["H", "2i", 0.0964, 0.7203, 0.1554], ["H", "2i", 0.024, 0.4955, 0.7842], ["H", "2i", 0.1038, 0.3908, 0.0182], ["H", "2i", 0.0993, 0.5267, 0.3575], ["H", "2i", 0.1711, 0.4396, 0.8647], ["H", "2i", 0.1728, 0.4887, 0.5214], ["H", "2i", 0.2245, 0.3477, 0.6926], ["H", "2i", 0.2672, 0.0647, 0.2688], ["H", "2i", 0.1983, 0.0561, 0.4853], ["H", "2i", 0.2895, 0.1662, 0.8111], ["H", "2i", 0.4002, 0.841, 0.0153], ["H", "2i", 0.3743, 0.7817, 0.271], ["H", "2i", 0.4672, 0.5144, 0.079], ["H", "2i", 0.5476, 0.3387, 0.2027], ["H", "2i", 0.4767, 0.3036, 0.3986], ["O", "2i", 0.0182, 0.8396, 0.6051], ["O", "2i", 0.2552, 0.7798, 0.9836], ["O", "2i", 0.2814, 0.8216, 0.7139], ["O", "2i", 0.3805, 0.08, 0.93], ["S", "2i", 0.2005, 0.942, 0.6702]], "relaxed_in": "r²SCAN+rVV10", "starting_structure": "a measured one from the Crystallography Open Database"}, "values": {"mean_charges_e": {"C": 0.07, "H": 0.1, "O": -1.31, "S": 2.59}, "charges_of_unlike_sites_e": {"C1": -0.01, "C2": -0.01, "C3": -0.02, "C4": 0.03, "C5": -0.02, "C6": -0.12, "C7": -0.02, "C8": 1.65, "C9": -0.01, "C10": -0.02, "C11": -0.03, "C12": -0.03, "C13": -0.01, "C14": -0.23, "C15": -0.03, "C16": -0.01, "H1": 0.02, "H2": 0.01, "H3": 0.04, "H4": 0.09, "H5": 0.07, "H6": 0.01, "H7": 0.07, "H8": 0.02, "H9": 0.07, "H10": 0.11, "H11": 0.11, "H12": 0.66, "H13": 0.06, "H14": 0.06, "H15": 0.09, "H16": 0.07, "O1": -1.38, "O2": -1.23, "O3": -1.38, "O4": -1.25}, "mean_basin_volumes_Å3": {"C": 10.2, "H": 6.0, "O": 17.3, "S": 6.8}}, "ground_state": {"method": "r²SCAN+rVV10", "program": "our DFT code", "energy_above_hull_meV_per_atom": 175, "magnetic_order": "none"}, "notes_on_the_results": {"notes": ["The remaining notes are on the crystal's structure and ground state.", "Its volume ends 8% smaller than in the measured structure from which it began. The calculation leaves out thermal and zero-point expansion."]}, "run_times": {"this_property": ["Our DFT code, r²SCAN+rVV10 single point with Bader charges (74 atoms, 72 k-points): 81 s on 16 vCPUs (Intel Xeon)."]}}